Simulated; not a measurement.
{"formula": "TiPt6Zn5", "space_group": "C2/m", "property": "electric field gradients and quadrupole couplings", "method": {"name": "r²SCAN", "program": "dft", "known_error": "These runs use's own PAW data, which differ from the ground state's."}, "notes": ["The gradients are for atoms at rest. Vzz is the tensor's principal value of largest size. A coupling is the size of eQVzz/h, for the isotope's tabulated quadrupole moment Q (Stone, IAEA, INDC(NDS)-0833, 2021). A site's number counts its element's sites in the structure's order.", "Spin–orbit coupling is left out, which can move the gradients at and beside Pt. In our tests it moved some heavy elements' by next to nothing, and Bi's in Bi₂Se₃ by over half."], "caution": "Some of these results are doubtful; see the notes after them.", "values": {"sites": {"Ti": {"Vzz_1e21_V_per_m2": -1.67, "asymmetry": 0.48, "isotope": "49Ti", "quadrupole_coupling_size_MHz": 9.97, "highest_NQR_line_MHz": 2.08}, "Pt1": {"Vzz_1e21_V_per_m2": 15.2, "asymmetry": 0.14, "Vzz_axis": "at 54° to its shortest bond (to Zn)"}, "Pt2": {"Vzz_1e21_V_per_m2": 16.4, "asymmetry": 0.03, "Vzz_axis": "at 49° to its shortest bond (to Zn)"}, "Zn1": {"Vzz_1e21_V_per_m2": 1.71, "asymmetry": 0.84, "isotope": "67Zn", "quadrupole_coupling_size_MHz": 5.03, "highest_NQR_line_MHz": 1.37}, "Zn2": {"Vzz_1e21_V_per_m2": -2.32, "asymmetry": 0.37, "isotope": "67Zn", "quadrupole_coupling_size_MHz": 6.85, "highest_NQR_line_MHz": 2.0}, "Zn3": {"Vzz_1e21_V_per_m2": -2.26, "asymmetry": 0.12, "isotope": "67Zn", "quadrupole_coupling_size_MHz": 6.68, "highest_NQR_line_MHz": 2.0}}}, "structure": {"cell": {"a": 13.408, "b": 5.683, "c": 4.558, "beta": 96.86}, "sites": [["Ti", "2a", 0, 0, 0], ["Pt", "4h", 0, 0.2524, 0.5], ["Pt", "8j", 0.1653, 0.2512, 0.1527], ["Zn", "2b", 0, 0.5, 0], ["Zn", "4i", 0.1657, 0, 0.6514], ["Zn", "4i", 0.3309, 0, 0.3446]], "relaxed_in": "r²SCAN", "starting_structure": "a calculated one from the Alexandria database"}, "ground_state": {"method": "r²SCAN", "program": "dft", "energy_above_hull_meV_per_atom": 3, "magnetic_order": "none"}, "notes_on_the_results": {"notes": ["By Löwdin's projections in the DFT code, Pt1's d orbitals hold 9.18 electrons, and dxy + dx²−y² − (dxz + dyz)/2 − dz² is −0.04, with z along the axis of Vzz; Pt2's d orbitals hold 9.22 electrons, and dxy + dx²−y² − (dxz + dyz)/2 − dz² is −0.03, with z along the axis of Vzz. These counts move charge from anions to cations, so they compare only between sites with like neighbours, and to about 0.03 electron. A positive imbalance makes Vzz more positive, but uneven p orbitals, which aren't counted, often outweigh it.", "The gradient at Pt1 and Pt2 is what is left of large parts that cancel.", "At Ti, Zn1, Zn2 and Zn3, a coarser mesh of k-points may change the gradient by up to a quarter, or by 0.04 × 10²¹ V/m² where it is small.", "We haven't compared a gradient at Pt1 and Pt2 with measurement, so the known error doesn't cover it.", "Where the asymmetry is near 1, Vzz's sign and axis say little."]}, "run_times": {"this_property": ["r²SCAN single point with electric field gradients (12 atoms, 1,152 k-points): 39 s on 16 vCPUs (Intel Xeon).", "r²SCAN single point with electric field gradients on a coarser k-mesh as a check (12 atoms, 540 k-points): 1.8 min on 4 vCPUs (Intel Xeon).", "r²SCAN single point (12 atoms, 540 k-points): 24 s on 16 vCPUs (AMD EPYC).", "Together these used 24 vCPU-minutes."]}}